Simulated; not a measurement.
{"formula": "Ho", "space_group": "P6_3/mmc", "property": "magnetic moments under pressure", "method": {"name": "r²SCAN, from cells of slightly less and more volume with the shape and atoms relaxed, at 0 K", "program": "our DFT code", "known_error": "In our tests of r²SCAN on three strongly magnetic metals, the net moment's fall with pressure was within 12% of the measured one in two of them, but three times too small in YFe₂, and in 29 crystals whose d ln m/d ln V was 1 or more, another meta-GGA found no magnetic order in half, and typically differed by a factor of two in the rest; none of those tests used our PAW files with 4f in the core."}, "notes": ["The remaining notes are on the crystal's structure and ground state.", "Ho is calculated as trivalent, with its 4f electrons held in the core, so their moment and levels are left out. Its PAW file is pslibrary's, regenerated with an added f projector that was set by agreement with VASP.", "r²SCAN can give a metal moments that are too large, or that the real one lacks, and can choose the wrong order."], "caution": "The crystal's structure or ground state is in some doubt; see the notes after the results.", "structure": {"cell": {"a": 3.577, "c": 5.72}, "sites": [["Ho", "2c", "1/3", "2/3", 0.25]], "relaxed_in": "r²SCAN", "starting_structure": "a measured one from the Crystallography Open Database"}, "values": {"log_moment_slope_with_log_volume": 0.48, "hydrostatic_bulk_modulus_GPa": 43.1}, "measured": ["The measured bulk modulus is 40.2 GPa (quoted by Wikipedia).", "Crystals usually soften as they warm, so a modulus that is measured at room temperature tends to lie below the true one at 0 K.", "Measured: bulk modulus 39.7 GPa (298 K).", "Measured: bulk modulus 39.7 GPa (298 K, isothermal)."], "ground_state": {"method": "r²SCAN", "program": "our DFT code", "energy_above_hull_meV_per_atom": 0, "magnetic_order_without_4f_moments": "ferromagnetic", "kind_of_order_is_decided_in_this_method": false}, "notes_on_the_results": {"notes": ["With 2% less and more volume (steps of 0.02 in ln V), and the shape and atoms relaxed, in the same magnetic order, the pressure changes by +0.89 and −0.84 GPa, which is a bulk modulus of 43.1 GPa. Each 1% of volume changes a by 0.32% and c by 0.37%.", "The integral of the spin density's size, which is 0.61 μB per atom, changes by −0.96% when squeezed and by +0.95% when stretched, so d ln m/d ln V is 0.48. The net moment changes by −0.005 and +0.005 μB per formula unit.", "The remaining notes are on the crystal's structure and ground state.", "The magnetic order is undecided, since the lowest states are too close to rank with confidence."]}, "run_times": {"this_property": ["Our DFT code, r²SCAN relaxation in a fixed cell, 5 runs (2 atoms, 4,332 k-points, spin-polarised, 1 step): 10 to 16 s each on 16 vCPUs (AMD EPYC), summing to 62 s."]}}